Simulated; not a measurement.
{"material": "amorphous Zn₀.₈Ta₀.₂O₁.₃ on InSb", "family": "amorphous insulators on silicon, germanium and other cubic channels", "design": {"channel": "InSb", "host": "Zn", "guest": "Ta", "share": 0.2, "nitrogen": 0}, "what": "one periodic stack of amorphous Zn₀.₈Ta₀.₂O₁.₃ and InSb(001), with two interfaces", "formula": "In48Ta18Zn72O129Sb40", "method": "A stack is periodic, with two abrupt interfaces on InSb(001), and has no native oxide, interlayer, hydrogen or fixed charge. Both of the channel's faces end in In. The insulator has just enough extra anions to take the electrons of the faces' cut bonds. The insulator was melted and quenched between the faces by the learned potential PET-MAD, with every mass set to 25 u, under restraints that keep the channel whole, its back bonds free of anions, the anions apart and the film unpolarised. Then r²SCAN relaxed it for up to about eight steps at one k-point, with the channel's inner planes held, and lined up the two sides by the potentials at their atoms. The insulator's edges are medians over 6 cells of the glass alone, which PET-MAD quenched and r²SCAN relaxed. They are from PBE0 with 1/ε∞ of exact exchange, in one snapshot of PET-MAD's zero-point and 300 K vibrations. The channel's edges are HSE06's at r²SCAN's lattice, with the valence edge raised as spin–orbit coupling raises r²SCAN's. The code is our DFT code, but for the channel's lattice and spin–orbit shift and the glass's ε∞, which are VASP's.", "check_against_measurements": {"summary": "This method failed its check, against internal photoemission from one group on 12 channels and photoemission from seven groups on silicon. Between channels, a change in the insulator's conduction edge over the channel's valence edge was 0.68 eV off (root mean square), where 0.5 was allowed and predicting no change gives 0.70. A change of insulator was 0.69 eV off for electrons, against 0.64, and 0.87 for holes, against 0.92. Without silica, both were about twice as far off as predicting no change. Against internal photoemission, the conduction edges of insulators other than silica lay 0.5 eV too low on silicon, on average, and 0.5 eV too high on germanium. Barriers for holes were 0.7 eV too high on average, and Al₂O₃'s and HfO₂'s on silicon 0.9 to 2.3 eV too high. Nine of the alloy channels weren't compared, SiGe among them. The channel's gap, which the barrier for electrons subtracts, is unchecked, as are the density, the permittivity and the bonds.", "properties": {}}, "caveats": ["The potential feels no long-range field, and it sets where the ions near the interface end up, and so the interface's dipole. Melting eight pairs again in r²SCAN moved their mean barriers by up to 0.7 eV, and the standard errors leave that out.", "A stack has a gap if r²SCAN gives it over 0.3 eV at its one k-point. The others are averaged in, and the mean is unsound if they are the majority.", "By our own rule, a cell is partly crystallised if its cations' strongest Bragg peak is over half a perfect crystal's. Glassy ones have 0.15 to 0.4 of it, and some lie between.", "The hybrid's gaps of these glasses can miss those of real films by about 2 eV either way. Silica's is 9.9 eV against a measured 8.9 (Afanas'ev and Stesmans, 2000)."], "caution": "Some of these results are doubtful; see the notes after them.", "this_stack": {"electron_barrier_ev": 1.7, "hole_barrier_ev": 2.55, "r2scan_gap_at_one_k_point_ev": 0.803}, "mean_of_all_stacks": {"electron_barrier_ev": 1.442, "hole_barrier_ev": 2.807, "percent_with_a_gap": 100.0}, "partly_crystallised": false, "strongest_bragg_peak_of_the_cations": 0.124, "mean_atom_of_the_channel_faces": {"bonds_to_insulator_anions": 2.5, "bonds_to_insulator_cations": 0.438, "bonds_along_the_face": 0.0, "share_with_under_four_bonds": 0.0}, "largest_force_left_ev_angstrom": 0.053, "quench_ps": 15.3, "structure_from_learned_potential": {"lattice_angstrom": [[13.113, 0.0, 0.0], [0.0, 13.113, 0.0], [0.0, 0.0, 34.263]], "sites_fractional": [["In", 0.9923, 0.0125, 0.475], ["In", 0.2216, 0.1955, 0.4826], ["In", 0.0351, 0.5127, 0.4784], ["In", 0.23, 0.7326, 0.4732], ["In", 0.4587, 0.0161, 0.4894], ["In", 0.7641, 0.2385, 0.476], ["In", 0.5289, 0.5395, 0.4853], ["In", 0.7748, 0.7993, 0.4768], ["Sb", 0.1394, 0.3695, 0.4317], ["Sb", 0.3697, 0.1285, 0.4289], ["Sb", 0.1192, 0.8786, 0.4318], ["Sb", 0.3815, 0.6228, 0.4311], ["Sb", 0.6292, 0.3788, 0.4345], ["Sb", 0.8763, 0.1253, 0.4221], ["Sb", 0.6073, 0.8901, 0.438], ["Sb", 0.8778, 0.6323, 0.4335], ["In", 0.0071, 0.2597, 0.3822], ["In", 0.2486, 0.9982, 0.3824], ["In", 0.9968, 0.7486, 0.3825], ["In", 0.2517, 0.4987, 0.3827], ["In", 0.5101, 0.2591, 0.3837], ["In", 0.7405, 0.9941, 0.3835], ["In", 0.504, 0.7554, 0.3844], ["In", 0.7522, 0.5005, 0.385], ["Sb", 0.125, 0.125, 0.3349], ["Sb", 0.375, 0.375, 0.3349], ["Sb", 0.125, 0.625, 0.3349], ["Sb", 0.375, 0.875, 0.3349], ["Sb", 0.625, 0.125, 0.3349], ["Sb", 0.875, 0.375, 0.3349], ["Sb", 0.625, 0.625, 0.3349], ["Sb", 0.875, 0.875, 0.3349], ["In", 0.0, 0.0, 0.287], ["In", 0.25, 0.25, 0.287], ["In", 0.0, 0.5, 0.287], ["In", 0.25, 0.75, 0.287], ["In", 0.5, 0.0, 0.287], ["In", 0.75, 0.25, 0.287], ["In", 0.5, 0.5, 0.287], ["In", 0.75, 0.75, 0.287], ["Sb", 0.125, 0.375, 0.2392], ["Sb", 0.375, 0.125, 0.2392], ["Sb", 0.125, 0.875, 0.2392], ["Sb", 0.375, 0.625, 0.2392], ["Sb", 0.625, 0.375, 0.2392], ["Sb", 0.875, 0.125, 0.2392], ["Sb", 0.625, 0.875, 0.2392], ["Sb", 0.875, 0.625, 0.2392], ["In", 0.0, 0.25, 0.1914], ["In", 0.25, 0.0, 0.1914], ["In", 0.0, 0.75, 0.1914], ["In", 0.25, 0.5, 0.1914], ["In", 0.5, 0.25, 0.1914], ["In", 0.75, 0.0, 0.1914], ["In", 0.5, 0.75, 0.1914], ["In", 0.75, 0.5, 0.1914], ["Sb", 0.125, 0.125, 0.1435], ["Sb", 0.375, 0.375, 0.1435], ["Sb", 0.125, 0.625, 0.1435], ["Sb", 0.375, 0.875, 0.1435], ["Sb", 0.625, 0.125, 0.1435], ["Sb", 0.875, 0.375, 0.1435], ["Sb", 0.625, 0.625, 0.1435], ["Sb", 0.875, 0.875, 0.1435], ["In", 0.9934, 0.0063, 0.0972], ["In", 0.2554, 0.2486, 0.0934], ["In", 0.9926, 0.5096, 0.0942], ["In", 0.2494, 0.751, 0.0976], ["In", 0.5019, 0.0007, 0.0924], ["In", 0.749, 0.2501, 0.0981], ["In", 0.496, 0.4991, 0.0952], ["In", 0.7407, 0.7626, 0.0958], ["Sb", 0.1279, 0.386, 0.0462], ["Sb", 0.4025, 0.1479, 0.0431], ["Sb", 0.1342, 0.8925, 0.0549], ["Sb", 0.3631, 0.6218, 0.0494], ["Sb", 0.6353, 0.3801, 0.0506], ["Sb", 0.8808, 0.1417, 0.0487], ["Sb", 0.6339, 0.8861, 0.0396], ["Sb", 0.8764, 0.6535, 0.051], ["In", 0.9621, 0.3128, 0.0036], ["In", 0.2826, 0.9994, 0.0098], ["In", 0.0242, 0.7712, 0.0027], ["In", 0.2066, 0.5422, 0.9951], ["In", 0.5623, 0.2481, 0.9908], ["In", 0.7576, 0.0463, 0.9927], ["In", 0.5083, 0.7303, 0.0045], ["In", 0.754, 0.5197, 0.0045], ["Zn", 0.8472, 0.2099, 0.8397], ["O", 0.2054, 0.7697, 0.735], ["O", 0.1145, 0.2001, 0.7478], ["Zn", 0.2373, 0.0821, 0.6491], ["Zn", 0.9284, 0.522, 0.858], ["Zn", 0.2349, 0.2881, 0.7456], ["O", 0.2838, 0.7566, 0.5317], ["O", 0.8255, 0.6086, 0.9536], ["O", 0.8929, 0.6432, 0.715], ["Zn", 0.5593, 0.6071, 0.5835], ["Ta", 0.1743, 0.6247, 0.6371], ["O", 0.0569, 0.616, 0.9821], ["O", 0.4203, 0.504, 0.9211], ["O", 0.6817, 0.4172, 0.9545], ["O", 0.5988, 0.8896, 0.7961], ["Zn", 0.9252, 0.881, 0.7611], ["O", 0.2532, 0.5027, 0.6449], ["O", 0.6371, 0.4808, 0.5942], ["O", 0.5957, 0.5421, 0.729], ["O", 0.8174, 0.2643, 0.732], ["Zn", 0.5665, 0.4554, 0.7781], ["Zn", 0.1414, 0.4963, 0.8105], ["O", 0.3208, 0.8627, 0.9068], ["O", 0.4587, 0.7436, 0.9475], ["Zn", 0.0686, 0.2927, 0.7888], ["O", 0.4862, 0.1208, 0.7919], ["Zn", 0.4163, 0.1821, 0.6487], ["O", 0.8188, 0.1221, 0.5849], ["Zn", 0.462, 0.844, 0.7873], ["Zn", 0.728, 0.6013, 0.8171], ["O", 0.3571, 0.8621, 0.9962], ["O", 0.0752, 0.5892, 0.679], ["O", 0.9922, 0.6122, 0.901], ["O", 0.8776, 0.4905, 0.8052], ["O", 0.2815, 0.6431, 0.9519], ["Zn", 0.2411, 0.6153, 0.5448], ["O", 0.561, 0.5667, 0.9891], ["Ta", 0.5757, 0.3561, 0.6221], ["O", 0.4903, 0.6302, 0.5339], ["O", 0.7589, 0.3101, 0.8085], ["Zn", 0.6484, 0.1023, 0.6334], ["Zn", 0.4394, 0.7657, 0.5375], ["O", 0.9653, 0.9698, 0.6339], ["O", 0.6576, 0.033, 0.8646], ["Ta", 0.3066, 0.7066, 0.8281], ["Zn", 0.2254, 0.9272, 0.8209], ["O", 0.7193, 0.1108, 0.517], ["Ta", 0.3091, 0.7904, 0.9522], ["O", 0.7178, 0.7978, 0.6248], ["O", 0.2593, 0.4385, 0.8722], ["O", 0.123, 0.6117, 0.5873], ["O", 0.9667, 0.7583, 0.7909], ["O", 0.8183, 0.6523, 0.8566], ["O", 0.3981, 0.7097, 0.7834], ["O", 0.7148, 0.3502, 0.6531], ["Ta", 0.2126, 0.3467, 0.6576], ["O", 0.5548, 0.2158, 0.6384], ["Zn", 0.9198, 0.6209, 0.7737], ["O", 0.361, 0.5737, 0.7151], ["Zn", 0.0115, 0.9082, 0.5873], ["Zn", 0.6228, 0.8871, 0.5993], ["Zn", 0.3796, 0.3125, 0.9129], ["O", 0.0579, 0.3983, 0.5256], ["O", 0.9694, 0.014, 0.5412], ["O", 0.0705, 0.1516, 0.4897], ["O", 0.6479, 0.1363, 0.9625], ["O", 0.7763, 0.4635, 0.7381], ["O", 0.3488, 0.2048, 0.7392], ["O", 0.2334, 0.2799, 0.9215], ["Zn", 0.0024, 0.2537, 0.5209], ["O", 0.3594, 0.8562, 0.8298], ["O", 0.9267, 0.0913, 0.8667], ["O", 0.9425, 0.2216, 0.657], ["O", 0.7406, 0.0899, 0.769], ["Zn", 0.33, 0.36, 0.827], ["O", 0.4135, 0.7955, 0.69], ["Zn", 0.7777, 0.4838, 0.622], ["Zn", 0.0913, 0.0602, 0.7626], ["Zn", 0.6015, 0.1486, 0.5519], ["Zn", 0.8011, 0.2664, 0.5729], ["Ta", 0.9606, 0.552, 0.9491], ["O", 0.8016, 0.8925, 0.726], ["Zn", 0.5178, 0.6971, 0.8985], ["O", 0.2725, 0.2832, 0.5333], ["Zn", 0.7847, 0.5908, 0.5278], ["O", 0.5298, 0.4228, 0.6671], ["O", 0.6809, 0.5125, 0.5076], ["O", 0.1998, 0.3577, 0.7969], ["Zn", 0.4353, 0.9993, 0.586], ["Zn", 0.4824, 0.5512, 0.6873], ["O", 0.4187, 0.9137, 0.5341], ["O", 0.7825, 0.864, 0.8172], ["O", 0.1841, 0.3937, 0.7088], ["Zn", 0.629, 0.4046, 0.5398], ["Zn", 0.895, 0.1101, 0.7663], ["Ta", 0.2924, 0.5582, 0.9025], ["O", 0.4066, 0.0465, 0.8816], ["O", 0.064, 0.442, 0.8561], ["O", 0.2261, 0.0316, 0.9528], ["Zn", 0.3567, 0.0734, 0.7626], ["O", 0.5248, 0.7689, 0.5886], ["O", 0.1255, 0.3725, 0.6138], ["O", 0.8411, 0.9404, 0.4927], ["Zn", 0.7636, 0.8176, 0.6775], ["Zn", 0.7007, 0.1111, 0.909], ["O", 0.3909, 0.6539, 0.8707], ["O", 0.1658, 0.816, 0.9613], ["Ta", 0.4781, 0.9424, 0.6965], ["O", 0.1862, 0.9632, 0.6758], ["Zn", 0.4645, 0.2682, 0.758], ["Zn", 0.3741, 0.5003, 0.6107], ["Ta", 0.4316, 0.7706, 0.6336], ["O", 0.7631, 0.6694, 0.7716], ["O", 0.2024, 0.6543, 0.8767], ["Zn", 0.7573, 0.5998, 0.903], ["Zn", 0.7128, 0.8158, 0.7647], ["Zn", 0.2656, 0.9131, 0.5447], ["O", 0.6709, 0.7394, 0.7103], ["O", 0.6107, 0.5832, 0.9089], ["O", 0.6297, 0.5007, 0.8244], ["O", 0.5845, 0.0286, 0.5922], ["O", 0.1659, 0.2068, 0.6642], ["Zn", 0.1081, 0.7289, 0.7732], ["O", 0.4648, 0.6163, 0.6325], ["O", 0.8907, 0.7522, 0.6455], ["Ta", 0.7274, 0.6075, 0.7173], ["O", 0.8868, 0.2535, 0.9558], ["O", 0.8582, 0.2988, 0.5203], ["O", 0.6506, 0.2822, 0.5719], ["O", 0.8758, 0.381, 0.5982], ["O", 0.93, 0.5635, 0.5252], ["Zn", 0.6536, 0.3993, 0.7033], ["Zn", 0.3294, 0.16, 0.556], ["O", 0.7423, 0.5644, 0.667], ["O", 0.1273, 0.6322, 0.5043], ["O", 0.338, 0.1051, 0.608], ["O", 0.0436, 0.2523, 0.8983], ["O", 0.0716, 0.5808, 0.7712], ["Ta", 0.8206, 0.0211, 0.5417], ["O", 0.0198, 0.4215, 0.9359], ["O", 0.7923, 0.2243, 0.892], ["O", 0.8138, 0.455, 0.8888], ["O", 0.1997, 0.4787, 0.9374], ["O", 0.7591, 0.1039, 0.6677], ["O", 0.993, 0.3905, 0.7477], ["Zn", 0.0311, 0.9618, 0.6829], ["Zn", 0.7279, 0.412, 0.8463], ["Ta", 0.5548, 0.4868, 0.9451], ["Ta", 0.8615, 0.3745, 0.7674], ["Ta", 0.986, 0.7179, 0.6823], ["Zn", 0.1685, 0.1595, 0.9355], ["O", 0.7575, 0.8574, 0.8973], ["O", 0.4549, 0.3816, 0.5932], ["O", 0.3542, 0.8801, 0.6114], ["O", 0.4233, 0.4052, 0.7848], ["Zn", 0.6943, 0.2273, 0.765], ["O", 0.7585, 0.7387, 0.5346], ["O", 0.4892, 0.3423, 0.9501], ["Zn", 0.7955, 0.3482, 0.9275], ["O", 0.9783, 0.0642, 0.7191], ["O", 0.2422, 0.0618, 0.5255], ["Zn", 0.1749, 0.3817, 0.5596], ["Zn", 0.9298, 0.4345, 0.5517], ["Zn", 0.0244, 0.6643, 0.5472], ["O", 0.224, 0.0013, 0.7714], ["Zn", 0.2346, 0.9079, 0.7263], ["Zn", 0.2715, 0.0081, 0.8973], ["Ta", 0.1239, 0.3772, 0.9006], ["Zn", 0.8895, 0.0899, 0.6343], ["O", 0.0058, 0.8329, 0.7131], ["Zn", 0.0403, 0.1917, 0.6981], ["O", 0.038, 0.0888, 0.9452], ["Zn", 0.017, 0.9809, 0.8476], ["Zn", 0.205, 0.8692, 0.6298], ["O", 0.9833, 0.8472, 0.8762], ["Zn", 0.4442, 0.1451, 0.845], ["O", 0.466, 0.1234, 0.535], ["O", 0.4078, 0.0528, 0.6784], ["Zn", 0.0842, 0.7409, 0.8756], ["O", 0.0524, 0.2046, 0.5711], ["O", 0.2902, 0.7078, 0.6321], ["O", 0.9356, 0.24, 0.7967], ["Zn", 0.3351, 0.7109, 0.728], ["O", 0.8316, 0.0449, 0.9366], ["O", 0.3442, 0.3079, 0.6528], ["O", 0.2913, 0.4878, 0.5607], ["O", 0.559, 0.82, 0.8711], ["Zn", 0.6007, 0.0326, 0.7791], ["O", 0.1032, 0.7593, 0.647], ["Zn", 0.3529, 0.5198, 0.7646], ["O", 0.1553, 0.9372, 0.5818], ["O", 0.9799, 0.9957, 0.7923], ["O", 0.4011, 0.9304, 0.7451], ["O", 0.7747, 0.9137, 0.5706], ["Zn", 0.8882, 0.7754, 0.8397], ["O", 0.9631, 0.8793, 0.966], ["O", 0.1765, 0.7793, 0.8222], ["O", 0.8118, 0.6125, 0.5897], ["O", 0.5352, 0.8816, 0.6498], ["Ta", 0.9319, 0.1525, 0.9167], ["Ta", 0.8173, 0.753, 0.5872], ["Zn", 0.0914, 0.9474, 0.9521], ["Zn", 0.0012, 0.288, 0.6122], ["Zn", 0.8068, 0.2533, 0.6758], ["Ta", 0.6797, 0.895, 0.855], ["O", 0.267, 0.5781, 0.8056], ["Zn", 0.7474, 0.0266, 0.7151], ["O", 0.9557, 0.7797, 0.5701], ["O", 0.5951, 0.9952, 0.7192], ["O", 0.5954, 0.3222, 0.7478], ["O", 0.5023, 0.3968, 0.5101], ["Zn", 0.3855, 0.3806, 0.5392], ["O", 0.1594, 0.9989, 0.8625], ["Zn", 0.0835, 0.495, 0.7255], ["O", 0.4119, 0.2788, 0.8607], ["Zn", 0.1124, 0.0804, 0.555], ["Zn", 0.8834, 0.8902, 0.9205], ["O", 0.8946, 0.4513, 0.9894], ["Zn", 0.4423, 0.9086, 0.8735]]}, "structure_after_r2scan": {"lattice_angstrom": [[13.113, 0.0, 0.0], [0.0, 13.113, 0.0], [0.0, 0.0, 34.263]], "sites_fractional": [["In", 0.9918, 0.0033, 0.4745], ["In", 0.2213, 0.1812, 0.483], ["In", 0.035, 0.5011, 0.4782], ["In", 0.2281, 0.7221, 0.473], ["In", 0.4648, 0.0014, 0.4883], ["In", 0.7612, 0.231, 0.4758], ["In", 0.5285, 0.5261, 0.4841], ["In", 0.7743, 0.7875, 0.4768], ["Sb", 0.1421, 0.3624, 0.4315], ["Sb", 0.3719, 0.1203, 0.4299], ["Sb", 0.1216, 0.8728, 0.4322], ["Sb", 0.3807, 0.6169, 0.4311], ["Sb", 0.6301, 0.3732, 0.4336], ["Sb", 0.8767, 0.1203, 0.4221], ["Sb", 0.6089, 0.8817, 0.4377], ["Sb", 0.8797, 0.6273, 0.4336], ["In", 0.0054, 0.2577, 0.3823], ["In", 0.2481, 0.997, 0.3825], ["In", 0.9961, 0.7473, 0.3826], ["In", 0.2493, 0.4964, 0.3826], ["In", 0.5055, 0.2546, 0.384], ["In", 0.7384, 0.9923, 0.3836], ["In", 0.4997, 0.7517, 0.3843], ["In", 0.7522, 0.4993, 0.3847], ["Sb", 0.125, 0.125, 0.3349], ["Sb", 0.375, 0.375, 0.3349], ["Sb", 0.125, 0.625, 0.3349], ["Sb", 0.375, 0.875, 0.3349], ["Sb", 0.625, 0.125, 0.3349], ["Sb", 0.875, 0.375, 0.3349], ["Sb", 0.625, 0.625, 0.3349], ["Sb", 0.875, 0.875, 0.3349], ["In", 0.0, 0.0, 0.287], ["In", 0.25, 0.25, 0.287], ["In", 0.0, 0.5, 0.287], ["In", 0.25, 0.75, 0.287], ["In", 0.5, 0.0, 0.287], ["In", 0.75, 0.25, 0.287], ["In", 0.5, 0.5, 0.287], ["In", 0.75, 0.75, 0.287], ["Sb", 0.125, 0.375, 0.2392], ["Sb", 0.375, 0.125, 0.2392], ["Sb", 0.125, 0.875, 0.2392], ["Sb", 0.375, 0.625, 0.2392], ["Sb", 0.625, 0.375, 0.2392], ["Sb", 0.875, 0.125, 0.2392], ["Sb", 0.625, 0.875, 0.2392], ["Sb", 0.875, 0.625, 0.2392], ["In", 0.0, 0.25, 0.1914], ["In", 0.25, 0.0, 0.1914], ["In", 0.0, 0.75, 0.1914], ["In", 0.25, 0.5, 0.1914], ["In", 0.5, 0.25, 0.1914], ["In", 0.75, 0.0, 0.1914], ["In", 0.5, 0.75, 0.1914], ["In", 0.75, 0.5, 0.1914], ["Sb", 0.125, 0.125, 0.1435], ["Sb", 0.375, 0.375, 0.1435], ["Sb", 0.125, 0.625, 0.1435], ["Sb", 0.375, 0.875, 0.1435], ["Sb", 0.625, 0.125, 0.1435], ["Sb", 0.875, 0.375, 0.1435], ["Sb", 0.625, 0.625, 0.1435], ["Sb", 0.875, 0.875, 0.1435], ["In", 0.9964, 0.0034, 0.097], ["In", 0.2563, 0.247, 0.0934], ["In", 0.9953, 0.5052, 0.0946], ["In", 0.2537, 0.7471, 0.0972], ["In", 0.5051, 0.9964, 0.092], ["In", 0.7512, 0.2474, 0.0976], ["In", 0.4991, 0.4951, 0.0949], ["In", 0.7437, 0.7599, 0.0953], ["Sb", 0.125, 0.3774, 0.0456], ["Sb", 0.3998, 0.1399, 0.0422], ["Sb", 0.1318, 0.8837, 0.0536], ["Sb", 0.3614, 0.6117, 0.0482], ["Sb", 0.6316, 0.3698, 0.0488], ["Sb", 0.8766, 0.1311, 0.0478], ["Sb", 0.6327, 0.8761, 0.0377], ["Sb", 0.875, 0.644, 0.05], ["In", 0.9582, 0.2985, 0.0036], ["In", 0.2817, 0.9872, 0.0092], ["In", 0.0223, 0.7584, 0.0022], ["In", 0.2048, 0.5287, 0.9939], ["In", 0.5572, 0.2324, 0.9897], ["In", 0.7534, 0.0325, 0.9917], ["In", 0.5072, 0.7174, 0.0034], ["In", 0.7507, 0.5087, 0.0037], ["Zn", 0.8458, 0.1902, 0.839], ["O", 0.2007, 0.7478, 0.7328], ["O", 0.1124, 0.1811, 0.7471], ["Zn", 0.2433, 0.0639, 0.6515], ["Zn", 0.9257, 0.5048, 0.8572], ["Zn", 0.2328, 0.2696, 0.745], ["O", 0.2825, 0.7434, 0.531], ["O", 0.8227, 0.5934, 0.9526], ["O", 0.8899, 0.6245, 0.7135], ["Zn", 0.5581, 0.5907, 0.5822], ["Ta", 0.172, 0.6056, 0.6359], ["O", 0.0551, 0.6021, 0.9816], ["O", 0.4188, 0.4859, 0.9192], ["O", 0.6796, 0.4013, 0.9527], ["O", 0.5959, 0.871, 0.7952], ["Zn", 0.9219, 0.8627, 0.7602], ["O", 0.2515, 0.4836, 0.644], ["O", 0.6362, 0.4647, 0.5931], ["O", 0.5925, 0.5223, 0.7284], ["O", 0.8138, 0.2443, 0.7313], ["Zn", 0.5627, 0.4339, 0.7775], ["Zn", 0.1387, 0.4787, 0.8097], ["O", 0.316, 0.8454, 0.9056], ["O", 0.4571, 0.7299, 0.9463], ["Zn", 0.0661, 0.2732, 0.7882], ["O", 0.4833, 0.1031, 0.7912], ["Zn", 0.4176, 0.1652, 0.6472], ["O", 0.8145, 0.1069, 0.5843], ["Zn", 0.4595, 0.8248, 0.7863], ["Zn", 0.7264, 0.5803, 0.8161], ["O", 0.354, 0.85, 0.9947], ["O", 0.072, 0.5702, 0.6775], ["O", 0.9894, 0.5961, 0.9007], ["O", 0.8739, 0.4718, 0.8039], ["O", 0.281, 0.6267, 0.9508], ["Zn", 0.2391, 0.603, 0.5447], ["O", 0.563, 0.5546, 0.9869], ["Ta", 0.575, 0.34, 0.6209], ["O", 0.4934, 0.6185, 0.5323], ["O", 0.7568, 0.2897, 0.8077], ["Zn", 0.6505, 0.0859, 0.6308], ["Zn", 0.4381, 0.7523, 0.5373], ["O", 0.9636, 0.9541, 0.6324], ["O", 0.6557, 0.0158, 0.8635], ["Ta", 0.3024, 0.689, 0.827], ["Zn", 0.2208, 0.9072, 0.8201], ["O", 0.7175, 0.0984, 0.5149], ["Ta", 0.3069, 0.7753, 0.9515], ["O", 0.7182, 0.7859, 0.624], ["O", 0.2555, 0.4212, 0.8718], ["O", 0.1196, 0.5927, 0.5862], ["O", 0.9628, 0.7394, 0.7895], ["O", 0.8168, 0.6336, 0.855], ["O", 0.3954, 0.6906, 0.7822], ["O", 0.7138, 0.3325, 0.652], ["Ta", 0.212, 0.3277, 0.6569], ["O", 0.555, 0.1981, 0.6358], ["Zn", 0.9165, 0.6025, 0.7721], ["O", 0.3589, 0.5546, 0.7141], ["Zn", 0.0075, 0.8945, 0.5851], ["Zn", 0.6208, 0.872, 0.5987], ["Zn", 0.3761, 0.2987, 0.9124], ["O", 0.0583, 0.3846, 0.5247], ["O", 0.9663, 0.0022, 0.5397], ["O", 0.0681, 0.1453, 0.4847], ["O", 0.646, 0.1235, 0.9611], ["O", 0.7735, 0.4429, 0.7363], ["O", 0.3456, 0.1849, 0.7384], ["O", 0.2284, 0.264, 0.9208], ["Zn", 0.0032, 0.2401, 0.5195], ["O", 0.3562, 0.8374, 0.8285], ["O", 0.9231, 0.0738, 0.8665], ["O", 0.9412, 0.2053, 0.6563], ["O", 0.7369, 0.0706, 0.7678], ["Zn", 0.3254, 0.3423, 0.8267], ["O", 0.4094, 0.7783, 0.6886], ["Zn", 0.7772, 0.4679, 0.6214], ["Zn", 0.0877, 0.0418, 0.762], ["Zn", 0.5997, 0.1349, 0.5509], ["Zn", 0.8006, 0.2525, 0.5727], ["Ta", 0.9586, 0.5366, 0.9494], ["O", 0.7971, 0.8741, 0.7256], ["Zn", 0.5145, 0.6788, 0.8975], ["O", 0.2716, 0.2683, 0.5334], ["Zn", 0.7834, 0.5749, 0.5277], ["O", 0.5286, 0.4044, 0.6663], ["O", 0.6807, 0.4975, 0.5066], ["O", 0.1961, 0.3398, 0.7959], ["Zn", 0.4335, 0.9807, 0.5863], ["Zn", 0.4798, 0.5321, 0.6863], ["O", 0.4177, 0.9008, 0.5327], ["O", 0.7791, 0.8452, 0.8168], ["O", 0.1811, 0.3746, 0.7078], ["Zn", 0.6267, 0.3904, 0.5389], ["Zn", 0.8913, 0.0913, 0.7652], ["Ta", 0.2906, 0.5416, 0.9019], ["O", 0.4036, 0.0264, 0.8801], ["O", 0.061, 0.4268, 0.8552], ["O", 0.2247, 0.015, 0.9517], ["Zn", 0.3515, 0.0537, 0.7619], ["O", 0.5219, 0.7552, 0.588], ["O", 0.1257, 0.3536, 0.613], ["O", 0.8403, 0.9291, 0.4908], ["Zn", 0.7624, 0.7981, 0.6773], ["Zn", 0.7006, 0.0945, 0.908], ["O", 0.3868, 0.6367, 0.8698], ["O", 0.1632, 0.7971, 0.9604], ["Ta", 0.4724, 0.9261, 0.6956], ["O", 0.1833, 0.9445, 0.6753], ["Zn", 0.4614, 0.2464, 0.7589], ["Zn", 0.3721, 0.484, 0.6099], ["Ta", 0.4277, 0.7525, 0.6325], ["O", 0.76, 0.6498, 0.7703], ["O", 0.1997, 0.6371, 0.8756], ["Zn", 0.7566, 0.5829, 0.902], ["Zn", 0.7099, 0.7969, 0.7644], ["Zn", 0.2653, 0.8993, 0.5444], ["O", 0.6666, 0.7204, 0.7089], ["O", 0.6086, 0.5656, 0.9062], ["O", 0.6281, 0.4794, 0.8231], ["O", 0.5822, 0.0127, 0.5902], ["O", 0.1655, 0.1877, 0.6636], ["Zn", 0.1043, 0.7097, 0.7722], ["O", 0.4644, 0.5997, 0.6314], ["O", 0.8905, 0.7348, 0.644], ["Ta", 0.7226, 0.5887, 0.7165], ["O", 0.8855, 0.239, 0.9547], ["O", 0.8582, 0.2868, 0.5199], ["O", 0.6504, 0.2674, 0.5705], ["O", 0.8762, 0.3671, 0.5975], ["O", 0.9293, 0.5488, 0.5241], ["Zn", 0.651, 0.3791, 0.7026], ["Zn", 0.331, 0.1444, 0.5553], ["O", 0.7389, 0.5474, 0.666], ["O", 0.1263, 0.6213, 0.5033], ["O", 0.3381, 0.0873, 0.6069], ["O", 0.0384, 0.2378, 0.8962], ["O", 0.0683, 0.5614, 0.77], ["Ta", 0.8174, 0.0083, 0.5401], ["O", 0.0152, 0.4064, 0.9348], ["O", 0.7906, 0.2084, 0.8909], ["O", 0.8118, 0.4377, 0.8876], ["O", 0.196, 0.4631, 0.9366], ["O", 0.7576, 0.0851, 0.6666], ["O", 0.9896, 0.3707, 0.7465], ["Zn", 0.0275, 0.9436, 0.6817], ["Zn", 0.7269, 0.3917, 0.8456], ["Ta", 0.5544, 0.4715, 0.9436], ["Ta", 0.8584, 0.3555, 0.7665], ["Ta", 0.9842, 0.6998, 0.6814], ["Zn", 0.167, 0.1435, 0.936], ["O", 0.7544, 0.8403, 0.8969], ["O", 0.4541, 0.3664, 0.5923], ["O", 0.3483, 0.861, 0.6098], ["O", 0.4194, 0.3846, 0.784], ["Zn", 0.6909, 0.2083, 0.7644], ["O", 0.7569, 0.7239, 0.5334], ["O", 0.4876, 0.3268, 0.9486], ["Zn", 0.7935, 0.3319, 0.9267], ["O", 0.9755, 0.0463, 0.718], ["O", 0.2375, 0.0486, 0.5255], ["Zn", 0.1747, 0.3693, 0.5591], ["Zn", 0.9293, 0.419, 0.5504], ["Zn", 0.0228, 0.6492, 0.5467], ["O", 0.2194, 0.9807, 0.7704], ["Zn", 0.2299, 0.8865, 0.7256], ["Zn", 0.2679, 0.991, 0.896], ["Ta", 0.12, 0.3618, 0.9], ["Zn", 0.8876, 0.074, 0.6335], ["O", 0.0022, 0.8156, 0.712], ["Zn", 0.0387, 0.1738, 0.6975], ["O", 0.0361, 0.0745, 0.945], ["Zn", 0.0128, 0.9627, 0.8472], ["Zn", 0.1996, 0.8533, 0.6289], ["O", 0.9807, 0.8283, 0.8755], ["Zn", 0.4424, 0.1268, 0.8446], ["O", 0.4662, 0.1124, 0.532], ["O", 0.3991, 0.0362, 0.6776], ["Zn", 0.0777, 0.7181, 0.8779], ["O", 0.0483, 0.1888, 0.5698], ["O", 0.2895, 0.686, 0.6287], ["O", 0.9331, 0.2205, 0.7955], ["Zn", 0.3329, 0.6919, 0.7275], ["O", 0.8292, 0.0291, 0.9363], ["O", 0.3436, 0.2896, 0.6516], ["O", 0.2911, 0.4749, 0.5593], ["O", 0.5566, 0.8016, 0.87], ["Zn", 0.5974, 0.0138, 0.7785], ["O", 0.1034, 0.7403, 0.6464], ["Zn", 0.3505, 0.5003, 0.7636], ["O", 0.1519, 0.9223, 0.5807], ["O", 0.9764, 0.9771, 0.7917], ["O", 0.3962, 0.9113, 0.7441], ["O", 0.7708, 0.8991, 0.5679], ["Zn", 0.8866, 0.7578, 0.8388], ["O", 0.9626, 0.8642, 0.9642], ["O", 0.1733, 0.7599, 0.8204], ["O", 0.8086, 0.598, 0.5885], ["O", 0.5289, 0.8678, 0.6484], ["Ta", 0.931, 0.1382, 0.9161], ["Ta", 0.8154, 0.7385, 0.5861], ["Zn", 0.0907, 0.9319, 0.9519], ["Zn", 0.0003, 0.2717, 0.6117], ["Zn", 0.8049, 0.2355, 0.6752], ["Ta", 0.6768, 0.8775, 0.8545], ["O", 0.2648, 0.5599, 0.8043], ["Zn", 0.7424, 0.0079, 0.7139], ["O", 0.9529, 0.7656, 0.5682], ["O", 0.5896, 0.979, 0.7178], ["O", 0.5915, 0.3017, 0.7467], ["O", 0.5002, 0.3844, 0.5092], ["Zn", 0.3841, 0.3662, 0.5382], ["O", 0.1558, 0.982, 0.861], ["Zn", 0.0805, 0.4763, 0.7242], ["O", 0.405, 0.259, 0.8603], ["Zn", 0.1132, 0.0653, 0.5581], ["Zn", 0.8801, 0.8752, 0.9197], ["O", 0.8911, 0.4373, 0.9888], ["Zn", 0.4387, 0.8884, 0.8729]]}, "definitions": "The barrier for holes is the channel's valence edge less the insulator's, and that for electrons is the insulator's conduction edge less the channel's. By our own rule, the glass's valence edge passes over one filled level for every 20 anions, which in oxides usually puts it 0.2 to 0.7 eV under the highest, and with nitrogen can put it further. Its conduction edge passes over up to as many empty levels that are spread over fewer than ten atoms.", "notes_on_the_results": {"caveats": ["The channel has next to no gap in this calculation, and any that the real one has would lower the barrier for electrons."]}, "run_times": ["r²SCAN and HSE06 on the channel's crystal in our DFT code (8 atoms): 59 s on 16 vCPUs (AMD EPYC).", "melt, quench and vibrations of the glass with PET-MAD, 6 runs (115 atoms): 2,824 to 3,117 s each on 4 vCPUs (AMD EPYC).", "r²SCAN relaxation of the glass in our DFT code, 6 runs (115 atoms): 147 to 1,244 s each on 16 vCPUs (AMD EPYC, Intel Xeon).", "levels of the glass in our DFT code, once with HSE06 and twice with dielectric-dependent PBE0, 6 runs (115 atoms): 307 to 850 s each on 16 vCPUs (AMD EPYC, Intel Xeon).", "melt and quench of the insulator on the channel with PET-MAD, 10 runs (307 atoms): 701 to 1,965 s each on 16 vCPUs (AMD EPYC, Intel Xeon).", "r²SCAN relaxation of the stack in our DFT code, 10 runs (307 atoms): 619 to 1,756 s each on 16 vCPUs (AMD EPYC, Intel Xeon)."]}